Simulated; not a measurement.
{"material": "amorphous ZrO₂", "defect": "Sn in place of Zr", "method": "These results are calculated by density functional theory, in the hybrid HSE06 unless a key names another functional. The film is modelled by 6 periodic cells, with no surface, which were chosen from 12 for a low energy and a wide gap. First the learned potential PET-MAD-S 1.6 quenched them from the melt at about 70 K/ps, with springs to keep hot anions from pairing. r²SCAN then aged each by keeping whichever of over 100 local disturbances lowered it, and r²SCAN+rVV10 relaxed it to zero stress. Plain r²SCAN then relaxed its atoms once more. Each site is a random Zr atom of a cell. The film only relaxes about the defect, and isn't melted or annealed with it, so an impurity that was there during growth may be bonded otherwise. Our plane-wave PAW DFT code relaxed each charge at fixed volume and spin, first in r²SCAN (500 eV) from distorted starts and from the neighbouring charges' structures, and then in HSE06 (450 eV) from the best of those, at Γ. Spin–orbit coupling and zero-point motion are left out. Charged cells have Kumagai and Oba's correction, and vertical levels that of Gake et al., both in our own code, with the film's dielectric constants from perturbation theory in r²SCAN, at Γ in one to three of its cells.", "known_error": "In our tests, mostly on vacancies, H and main-group guests in oxides and nitrides, a site's thermodynamic level in HSE06 moved by 0.05 eV in VASP at the same structures (root mean square), by 0.2 in a cell four times as large, and by 0.2 with 60% more starts, which moved a mean of six sites by 0.1. Most hardly moved, and a few by 1 eV or more. Those starts moved HSE06's vertical levels by 0.4 eV, and formation energies in both HSE06 and r²SCAN by 0.2, apart from two sites in Si₃N₄. Where we compared them, HSE06's gaps of such cells lay from about 1.5 eV under measured ones (SiO₂ and AlN) to about 1 over (Nb₂O₅), so whether a level near an edge is in a real film's gap isn't settled.", "check_against_measurements": "In HSE06, eleven vertical levels in amorphous oxides were 0.9 eV from measured absorption, photoemission and detrapping energies (root mean square), which misses our bar of 0.6, though an absorption also has the attraction that these leave out. The error in a change was 1.2 eV, against 2.1 for predicting none. HSE06's thermodynamic levels in two silicate glasses failed against redox potentials in melts: under 80% of pairs were in order, and changes were worse than predicting none. A melt compensates each charge and these cells don't, and the errors follow the defect's charge, by about 1 eV for each unit.", "definitions": "A level is the Fermi level at which two relaxed charges are equal in energy, whatever barrier lies between them. A vertical level keeps the atoms of its first charge, and has no attraction between electron and hole. Each method's edges are its own highest filled and lowest empty levels of the same cell with nothing added. They can be tail states, and they and the film's own traps can lie on the miscoordinated atoms that a fast quench leaves. U is the level at which a charge gains an electron less that at which it loses one. It is given only at sites where every carrier is on or beside the defect, and the spin on the Sn changes in both steps with no bond between anions made or broken, so its mean needn't be the difference of the mean levels. A carrier counts as spread if under about half of it lies in a sphere of 15 atoms' volume. So small a cell can't hold a shallow, hydrogen-like state. A state with no unpaired electron is spin-restricted. Each method has its own state of each charge, which is the lowest that it found, except that one with a spread carrier has to be 0.7 eV lower to count, and one with a carrier trapped elsewhere 0.5 eV. Charges that weren't tried can be lower, as the film itself can trap further carriers. A bond is any contact within 0.45 Å of the covalent radii's sum that no third atom bridges at over 80°. Formation energies have the Fermi level at the method's own valence edge, and exchange atoms with grey Sn and ω-Zr. They leave out what the glass itself gained, where undoing the defect shows a gain. If the Sn held all the change, its formal valence would be the charge plus 4. An atom's spin or share is that in its Voronoi cell.", "charges_tried": ["+1", "0", "−1", "−2"], "site": "1 of 6", "place_angstrom": [7.3, 1.0, 2.21], "bonds_of_the_Zr_that_was_there_in_r2scan": "O at 2.06, O at 2.08, O at 2.08, O at 2.10, O at 2.17, O at 2.21 Å", "the_host_cells_atoms_by_number_of_bonds_in_r2scan": {"O": {"2": 1, "3": 48, "4": 23}, "Zr": {"5": 1, "6": 12, "7": 23}}, "structure_before_relaxing_made_from_the_r2scan_host": {"lattice_angstrom": [[10.781, -0.243, 0.271], [-0.239, 11.402, 0.036], [0.272, 0.034, 10.858]], "positions_angstrom": {"O1": [11.08, 0.84, 10.55], "O2": [0.97, 1.37, 7.25], "O3": [10.12, 6.13, 8.56], "O4": [5.57, 4.63, 1.1], "O5": [1.54, 9.35, 1.35], "O6": [9.0, 8.12, 9.72], "O7": [5.75, 11.24, 7.45], "O8": [2.54, 5.81, 5.42], "O9": [9.94, 6.13, 0.72], "O10": [10.01, 3.56, 1.99], "O11": [0.52, 10.02, 9.43], "O12": [8.1, 4.27, 5.64], "O13": [11.04, 8.69, 3.85], "O14": [5.45, 4.95, 3.89], "O15": [10.36, 9.97, 7.36], "O16": [4.99, 7.62, 0.93], "O17": [-0.52, 7.84, 6.15], "O18": [5.62, 1.86, 1.36], "O19": [8.41, 4.07, 10.84], "O20": [6.07, 11.73, 3.92], "O21": [2.15, 5.17, 8.2], "O22": [10.06, 2.67, 4.63], "O23": [7.68, 6.67, 6.72], "O24": [0.89, 3.88, 10.21], "O25": [4.41, 1.62, 6.08], "O26": [2.54, 5.73, 0.32], "O27": [3.29, 10.88, 4.7], "O28": [9.12, -0.2, 4.6], "O29": [1.23, 0.35, 2.14], "O30": [2.76, -0.11, 10.47], "O31": [3.28, 3.02, 0.6], "O32": [5.83, 7.79, 3.59], "O33": [5.27, 1.02, 9.83], "O34": [-0.43, 5.56, 4.37], "O35": [0.93, 6.89, 2.11], "O36": [8.14, 5.87, 2.97], "O37": [4.39, 6.22, 8.71], "O38": [1.71, 8.08, 8.19], "O39": [9.53, 9.22, 1.45], "O40": [6.79, 6.54, 9.44], "O41": [3.18, 8.34, 5.77], "O42": [7.19, 1.91, 5.92], "O43": [7.02, 2.24, 8.62], "O44": [8.09, 4.61, 8.17], "O45": [1.83, 4.36, 2.76], "O46": [7.95, 9.43, 6.35], "O47": [5.34, 3.95, 9.29], "O48": [3.11, 2.7, 8.68], "O49": [8.62, 0.52, 7.54], "O50": [9.14, 12.41, 2.06], "O51": [3.34, 8.42, 10.37], "O52": [5.46, 3.86, 6.73], "O53": [7.6, 7.27, 0.99], "O54": [1.35, 13.51, 4.16], "O55": [4.26, 8.84, 8.1], "O56": [7.71, 1.47, 0.09], "O57": [8.6, 8.17, 4.15], "O58": [2.2, 3.26, 6.22], "O59": [4.01, -0.4, 2.04], "O60": [6.9, -1.09, 1.78], "O61": [2.76, 11.06, 7.49], "O62": [4.19, 2.66, 3.62], "O63": [8.66, 10.75, 9.94], "O64": [9.89, 2.33, 8.91], "O65": [3.8, 6.16, 2.57], "O66": [6.35, 9.64, 9.93], "O67": [5.17, 6.74, 6.21], "O68": [7.3, 2.79, 3.3], "O69": [0.91, -0.24, 4.74], "O70": [3.38, 8.62, 3.16], "O71": [10.54, 3.9, 6.92], "O72": [5.75, 9.67, 5.21], "Zr73": [6.19, 6.28, 2.16], "Zr74": [4.95, 2.17, 7.93], "Zr75": [7.76, 9.18, 0.33], "Zr76": [7.16, 0.15, 9.12], "Zr77": [3.02, 6.83, 7.28], "Zr78": [8.75, 6.02, 10.06], "Zr79": [9.77, 7.43, 2.54], "Zr80": [0.27, 10.77, 0.55], "Zr81": [10.62, 0.96, 3.77], "Zr82": [2.57, 9.82, 9.11], "Zr83": [2.13, -1.22, 3.24], "Zr84": [5.73, 3.05, 4.8], "Zr85": [5.13, 9.99, 3.16], "Zr86": [10.4, 0.12, 8.64], "Zr87": [6.22, 5.5, 7.68], "Zr88": [3.86, 4.08, 2.33], "Zr89": [1.07, 3.33, 8.03], "Zr90": [9.64, 2.4, 0.26], "Zr91": [5.27, 7.92, 9.79], "Zr92": [7.38, -0.11, 5.74], "Zr93": [3.96, 6.89, 4.46], "Zr94": [7.01, 7.96, 5.35], "Zr95": [8.51, 2.8, 7.26], "Zr96": [2.76, 7.63, 1.37], "Zr97": [10.51, 8.19, 8.39], "Zr98": [3.4, 4.5, 9.7], "Zr99": [1.14, 4.1, 4.72], "Zr100": [0.68, 5.1, 1.08], "Zr101": [4.07, 1.07, 11.47], "Zr102": [4.12, 10.05, 6.43], "Zr103": [8.82, 4.11, 3.72], "Zr104": [6.63, 3.13, 10.69], "Zr105": [2.4, 1.22, 5.74], "Zr106": [9.49, 5.68, 6.56], "Zr107": [9.9, 9.42, 5.4], "Sn108": [7.3, 1.0, 2.21]}}, "gap_in_hse06_ev": 5.28, "gap_in_r2scan_ev": 4.11, "levels": [{"charges": "+1/0", "above_valence_edge_in_hse06_ev": 0.92, "below_conduction_edge_in_hse06_ev": 4.36, "above_valence_edge_in_r2scan_ev": 0.25, "notes_on_hse06": ["Here a carrier lies mainly on the film's atoms beyond the defect's first neighbours at charge +1, in a trap that the film has anyway or that the defect made."]}, {"charges": "0/−1", "above_valence_edge_in_hse06_ev": 4.24, "below_conduction_edge_in_hse06_ev": 1.04, "above_valence_edge_in_r2scan_ev": 3.34}, {"charges": "−1/−2", "above_valence_edge_in_hse06_ev": 3.06, "below_conduction_edge_in_hse06_ev": 2.22, "above_valence_edge_in_r2scan_ev": 2.37}, {"charges": "0/−2", "above_valence_edge_in_hse06_ev": 3.65, "below_conduction_edge_in_hse06_ev": 1.63, "above_valence_edge_in_r2scan_ev": 2.85}], "vertical_levels": [{"from_charge": "−1", "to_charge": "0", "above_valence_edge_in_hse06_ev": 2.23, "below_conduction_edge_in_hse06_ev": 3.05}, {"from_charge": "−1", "to_charge": "−2", "above_valence_edge_in_hse06_ev": 4.4, "below_conduction_edge_in_hse06_ev": 0.88}, {"from_charge": "−2", "to_charge": "−1", "above_valence_edge_in_hse06_ev": 1.86, "below_conduction_edge_in_hse06_ev": 3.42}], "u_by_charge_in_hse06_ev": {"−1": -1.18}, "states_in_hse06": [{"charge": "+1", "unpaired_electrons": 1, "carriers": "some trapped elsewhere in the film", "lowest_of_the_charges_tried_at_fermi_levels": "below 0.92 eV", "formation_energy_in_r2scan_ev": 5.55, "correction_included_in_hse06_ev": 0.04, "bonds_of_the_added_Sn": "O at 2.01, O at 2.09, O at 2.09, O at 2.10, O at 2.10, O at 2.14 Å", "atoms_with_most_spin": [{"atom": "O5", "spin": 0.8, "from_the_added_atom_angstrom": 6.2, "bonds": "Zr at 2.23, Zr at 2.24, Zr at 2.26 Å"}], "other_minima": [{"uncorrected_energy_over_this_in_hse06_ev": 0.77, "unpaired_electrons": 1, "carriers": "on or beside the defect"}], "unpaired_electrons_tried_in_either_method": [1], "starts": {"HSE06": 3, "r²SCAN": 9}, "largest_force_ev_per_angstrom": 0.03, "relaxed_positions_of_atoms_that_moved_over_0.15_angstrom": {"O4": [5.6, 4.58, 1.25], "O7": [5.86, 11.06, 7.45], "O13": [11.08, 8.75, 3.7], "O14": [5.96, 5.33, 4.11], "O16": [5.0, 7.47, 0.92], "O20": [6.26, 11.67, 3.89], "O22": [10.2, 2.68, 4.52], "O25": [4.29, 1.3, 6.36], "O26": [2.64, 5.58, 0.44], "O28": [9.23, -0.18, 4.7], "O30": [2.68, -0.25, 10.59], "O32": [5.86, 7.92, 3.51], "O33": [5.18, 0.9, 9.75], "O36": [8.36, 5.86, 2.87], "O61": [2.55, 10.84, 7.47], "O62": [4.37, 3.08, 3.8], "O65": [3.89, 6.05, 2.7], "Zr80": [0.16, 10.89, 0.54], "Zr84": [6.05, 3.4, 4.79], "Zr88": [3.75, 4.03, 2.23], "Zr96": [2.87, 7.49, 1.44], "Zr103": [8.96, 4.12, 3.67]}}, {"charge": "0", "unpaired_electrons": 0, "lowest_of_the_charges_tried_at_fermi_levels": "above 0.92 eV and below 3.65 eV", "formation_energy_in_r2scan_ev": 5.8, "bonds_of_the_added_Sn": "O at 2.00, O at 2.05, O at 2.08, O at 2.11, O at 2.12, O at 2.14 Å", "unpaired_electrons_tried_in_either_method": [0], "starts": {"HSE06": 2, "r²SCAN": 9}, "largest_force_ev_per_angstrom": 0.041, "relaxed_positions_of_atoms_that_moved_over_0.15_angstrom": {"O14": [5.92, 5.37, 4.09], "O20": [6.23, 11.73, 3.9], "O22": [10.18, 2.71, 4.53], "O25": [4.27, 1.31, 6.34], "O26": [2.62, 5.62, 0.41], "O32": [5.86, 7.94, 3.51], "O36": [8.36, 5.91, 2.88], "O61": [2.53, 10.83, 7.41], "O62": [4.36, 3.12, 3.79], "O68": [7.38, 2.9, 3.22], "Zr84": [6.04, 3.44, 4.78], "Zr103": [8.96, 4.16, 3.66]}}, {"charge": "−1", "unpaired_electrons": 1, "carriers": "on or beside the defect", "formation_energy_in_r2scan_ev": 9.14, "correction_included_in_hse06_ev": 0.09, "bonds_of_the_added_Sn": "O at 2.06, O at 2.06, O at 2.17, O at 2.27, O at 2.31 Å", "atoms_with_most_spin": [{"atom": "Sn108", "spin": 0.42}, {"atom": "O50", "spin": 0.1, "from_the_added_atom_angstrom": 2.7, "bonds": "Zr at 2.09, Zr at 2.21, Zr at 2.25 Å"}], "unpaired_electrons_tried_in_either_method": [1], "starts": {"HSE06": 1, "r²SCAN": 11}, "largest_force_ev_per_angstrom": 0.044, "relaxed_positions_of_atoms_that_moved_over_0.15_angstrom": {"O1": [11.22, 0.88, 10.36], "O29": [1.48, 0.36, 2.17], "O50": [9.69, 12.2, 1.82], "O68": [7.23, 2.93, 3.34], "Zr80": [0.27, 10.93, 0.59]}}, {"charge": "−2", "unpaired_electrons": 0, "carriers": "on or beside the defect", "lowest_of_the_charges_tried_at_fermi_levels": "above 3.65 eV", "formation_energy_in_r2scan_ev": 11.51, "correction_included_in_hse06_ev": 0.31, "bonds_of_the_added_Sn": "O at 2.07, O at 2.12, O at 2.19 Å", "unpaired_electrons_tried_in_either_method": [0, 2], "starts": {"HSE06": 1, "r²SCAN": 17}, "largest_force_ev_per_angstrom": 0.022, "relaxed_positions_of_atoms_that_moved_over_0.15_angstrom": {"O1": [11.23, 0.88, 10.28], "O14": [5.27, 5.03, 3.99], "O29": [1.55, 0.36, 2.17], "O50": [9.86, 12.18, 1.73], "O56": [7.75, 1.49, -0.19], "O60": [6.91, -1.42, 1.82], "O68": [7.1, 3.09, 3.43], "Zr80": [0.32, 10.96, 0.57], "Sn108": [7.33, 1.17, 2.42]}}]}